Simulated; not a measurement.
{"formula": "Ta3Pd2Pt2", "space_group": "Cmmm", "property": "Bader charges", "method": {"name": "r²SCAN, with Bader's analysis of the density", "program": "our DFT code", "known_error": "In our tests on over 100 crystals, our DFT code's and VASP's mean charges of an element differed by 0.01 e in the median, and by about 0.3 e at most, in perchlorates, where our DFT code's match a calculation with all the electrons."}, "notes": ["Sites are numbered by element in the order of the structure's list, and are given only where an element's atoms differ by 0.05 e or more.", "A Bader charge is not an oxidation state: in a salt it's usually smaller, and in an alloy it also counts how the atoms share the space.", "Our own script averages the atoms' charges, and gives any maximum of the density on a bond between two like atoms of a non-metal or metalloid to those atoms.", "Electrons between the atoms, as in an electride, count as an atom's unless the density has a maximum there.", "The values leave out spin–orbit coupling."], "values": {"mean_charges_e": {"Ta": 1.21, "Pd": -0.66, "Pt": -1.16}, "charges_of_unlike_sites_e": {"Ta1": 1.15, "Ta2": 1.25}, "mean_basin_volumes_Å3": {"Ta": 13.8, "Pd": 16.4, "Pt": 18.9}}, "structure": {"cell": {"a": 4.127, "b": 19.531, "c": 2.777}, "sites": [["Ta", "2a", 0, 0, 0], ["Ta", "4i", 0, 0.1482, 0], ["Pd", "4j", 0, 0.2903, 0.5], ["Pt", "4j", 0, 0.4287, 0.5]], "relaxed_in": "r²SCAN", "starting_structure": "a calculated one from the Alexandria database"}, "ground_state": {"method": "r²SCAN", "program": "our DFT code", "energy_above_hull_meV_per_atom": 99, "magnetic_order": "none"}, "run_times": {"this_property": ["Our DFT code, r²SCAN single point with Bader charges (7 atoms, 832 k-points): 42 s on 4 vCPUs (Intel Xeon)."]}}